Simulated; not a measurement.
{"formula": "LaAl(PO4)2", "space_group": "P-3", "property": "dielectric response", "method": {"name": "r²SCAN perturbation theory, at 0 K", "program": "dft", "known_error": "In our tests against measurements, in r²SCAN, electronic permittivities of main-group and closed-shell compounds were typically 4% too high (65 crystals), and static ones under 20 were 4% off (85, mostly measured at room temperature)."}, "notes": ["The indices and the reflectance, at normal incidence, hold well below the gap and above the vibrations, and the polarisability is by Clausius and Mossotti's relation. A single permittivity is a mean over directions, and the single index and the reflectance follow from the mean electronic permittivity. The principal indices are listed lowest first, and the birefringence is their spread.", "Tensors have x along a and y in the plane of a and b, and a Born tensor is that of the atom at its site's listed position, with a row for each direction of the field. An element's sites are numbered in the structure's order.", "The listed frequencies are harmonic, at Γ and transverse, with each degenerate set given once. Stability away from Γ wasn't calculated.", "The remaining notes are on the crystal's structure and ground state.", "The gap in r²SCAN is typically 20 to 30% too narrow, by our tests."], "values": {"static_permittivity": 16.1, "electronic_permittivity": 3.07, "ionic_permittivity": 13.1, "refractive_index": 1.75, "principal_refractive_indices": [1.732, 1.76, 1.76], "birefringence": 0.029, "reflectance_below_the_gap": 0.074, "electronic_polarisability_Å3_per_formula_unit": 13.5, "static_permittivity_tensor": [[19.7, 0, 0], [0, 19.7, 0], [0, 0, 8.92]], "electronic_permittivity_tensor": [[3.1, 0, 0], [0, 3.1, 0], [0, 0, 3.0]], "born_charges_e": [{"site": "La", "mean": 4.1, "tensor": [[4.18, 0.1, 0], [-0.1, 4.18, 0], [0, 0, 3.94]]}, {"site": "Al", "mean": 3.46, "tensor": [[3.19, 0.34, 0], [-0.34, 3.19, 0], [0, 0, 4.01]]}, {"site": "P", "mean": 3.42, "tensor": [[3.64, -0.29, 0], [0.29, 3.64, 0], [0, 0, 2.97]]}, {"site": "O1", "mean": -1.72, "tensor": [[-1.7, 0.02, 0], [-0.02, -1.7, 0], [0, 0, -1.75]]}, {"site": "O2", "mean": -1.83, "tensor": [[-1.12, -0.11, 0.05], [-0.15, -2.63, 0.31], [0.08, 0.34, -1.73]]}], "infrared_active_frequencies_cm-1": [79, 178, 200, 269, 375, 441, 522, 543, 629, 1024, 1067, 1081], "permittivity_that_each_adds": [9.02, 1.34, 0.05, 0.0, 1.26, 0.28, 0.23, 0.27, 0.08, 0.03, 0.11, 0.39], "other_optical_frequencies_cm-1": [153, 210, 271, 316, 463, 598, 605, 1019, 1059, 1129], "highest_polar_longitudinal_frequency_cm-1": 1192}, "structure": {"cell": {"a": 4.871, "c": 6.766}, "sites": [["La", "1a", 0, 0, 0], ["Al", "1b", 0, 0, 0.5], ["P", "2d", "1/3", "2/3", 0.2596], ["O", "2d", "1/3", "2/3", 0.0325], ["O", "6g", 0.0856, 0.3329, 0.3266]], "relaxed_in": "r²SCAN", "starting_structure": "a calculated one from the Alexandria database"}, "ground_state": {"method": "r²SCAN", "program": "dft", "energy_above_hull_meV_per_atom": 24, "magnetic_order": "none"}, "notes_on_the_results": {"notes": ["Of the 13.1 that the ions add to the mean permittivity, 9.02 comes from the vibration at 79 cm⁻¹ (kinetic energy 57% La and 29% O), 1.34 from that at 178 cm⁻¹ (55% La, 31% O and 14% P) and 1.26 from that at 375 cm⁻¹ (53% O and 47% Al). The polar vibrations' mean frequency, weighted by what each adds and taken over inverse squares, is 93 cm⁻¹.", "The lowest optical vibration's kinetic energy is 57% La and 29% O, and the highest one's 69% O and 31% P.", "The structure's symmetry forbids piezoelectricity."]}, "run_times": {"this_property": ["r²SCAN DFPT Γ-point phonons, permittivity and Born charges with their ground state (12 atoms, 81 k-points, further k-points of its own for the field's response): 19 s on 16 vCPUs (Intel Xeon)."]}}